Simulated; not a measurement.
{"formula": "CsFeF3", "space_group": "C2/c", "property": "dielectric response", "method": {"name": "r²SCAN+U (U = 2.5 eV on Fe) finite displacements for the vibrations and the Born charges, by forces and Berry phases, and HSE06 perturbation theory for the electronic permittivity, at 0 K, in its magnetic order", "program": "dft", "known_error": "In our tests of this method on magnetic insulators in which HSE06 gave a value, most of them with a U, the electronic permittivity was typically 5% from the measured one (12 crystals, whose mean errors reached 10%), and the static one typically 7% (15, many measured at room temperature, whose mean errors reached 21%)."}, "notes": ["Perturbation theory here doesn't take r²SCAN with spin, so the electronic permittivity is HSE06's, on the same structure.", "The indices and the reflectance, at normal incidence, hold well below the gap and above the vibrations, and the polarisability is by Clausius and Mossotti's relation. A single permittivity is a mean over directions, and the single index and the reflectance follow from the mean electronic permittivity. The principal indices are listed lowest first, and the birefringence is their spread.", "Tensors have x along a and y in the plane of a and b, and a Born tensor is that of the atom at its site's listed position, with a row for each direction of the field. An element's sites are numbered in the structure's order.", "The listed frequencies are harmonic, at Γ and transverse, with each degenerate set given once. Stability away from Γ wasn't calculated.", "The remaining notes are on the crystal's structure and ground state.", "In our tests on five chlorides and bromides, the gap in r²SCAN with a U was up to 1.5 eV too narrow. We have tested no fluoride, whose gap may be several eV too narrow.", "r²SCAN+U can choose the wrong magnetic order, or give one to a crystal that really has none.", "With a U, an order of the d orbitals can distort a crystal far more than it really does."], "values": {"static_permittivity": 6.72, "electronic_permittivity": 2.45, "ionic_permittivity": 4.27, "refractive_index": 1.57, "principal_refractive_indices": [1.563, 1.565, 1.57], "birefringence": 0.007, "reflectance_below_the_gap": 0.049, "electronic_polarisability_Å3_per_formula_unit": 6.36, "static_permittivity_tensor": [[6.59, 0, -0.1], [0, 6.52, 0], [-0.1, 0, 7.06]], "electronic_permittivity_tensor": [[2.44, 0, 0], [0, 2.45, 0], [0, 0, 2.46]], "born_charges_e": [{"site": "Cs1", "mean": 1.38, "tensor": [[1.4, 0, 0], [0, 1.39, 0], [0, 0, 1.35]]}, {"site": "Cs2", "mean": 1.39, "tensor": [[1.42, 0, -0.01], [0, 1.41, 0.02], [-0.01, 0.02, 1.36]]}, {"site": "Fe1", "mean": 2.39, "tensor": [[2.46, 0.09, -0.13], [0.09, 2.41, -0.04], [-0.14, -0.04, 2.31]]}, {"site": "Fe2", "mean": 2.25, "tensor": [[2.19, -0.11, 0.11], [-0.11, 2.13, -0.03], [0.12, -0.04, 2.43]]}, {"site": "F1", "mean": -1.21, "tensor": [[-1.01, 0, -0.02], [0, -1.28, 0], [-0.02, 0, -1.34]]}, {"site": "F2", "mean": -1.24, "tensor": [[-1.01, 0, 0], [0.01, -1.52, -0.31], [0, -0.34, -1.2]]}, {"site": "F3", "mean": -1.21, "tensor": [[-1.22, 0.12, -0.03], [0.12, -1.05, 0.01], [-0.03, 0.01, -1.35]]}, {"site": "F4", "mean": -1.25, "tensor": [[-1.41, -0.23, 0.3], [-0.24, -1.11, 0.18], [0.32, 0.2, -1.21]]}, {"site": "F5", "mean": -1.23, "tensor": [[-1.4, -0.24, -0.3], [-0.24, -1.11, -0.19], [-0.33, -0.2, -1.18]]}], "infrared_active_frequencies_cm-1": [47, 48, 73, 73, 75, 76, 99, 107, 109, 111, 112, 132, 136, 155, 156, 168, 170, 171, 172, 176, 177, 181, 192, 196, 208, 212, 214, 219, 221, 236, 238, 241, 242, 246, 261, 286, 306, 324, 344, 358, 373, 392, 414, 423, 451], "permittivity_that_each_adds": [0.0, 0.0, 0.0, 0.02, 0.01, 0.02, 0.37, 0.01, 0.38, 0.03, 0.4, 0.0, 0.0, 0.02, 0.0, 0.0, 0.02, 0.03, 0.03, 0.0, 0.03, 0.11, 0.0, 0.0, 0.67, 0.12, 0.35, 0.39, 0.1, 0.13, 0.01, 0.08, 0.01, 0.01, 0.0, 0.21, 0.01, 0.1, 0.25, 0.08, 0.0, 0.23, 0.01, 0.02, 0.01], "other_optical_frequencies_cm-1": [46, 49, 72, 72, 72, 76, 77, 79, 80, 118, 119, 121, 126, 128, 128, 139, 140, 144, 155, 173, 177, 188, 194, 199, 202, 202, 207, 231, 235, 236, 238, 255, 262, 275, 296, 308, 342, 345, 411, 415, 467, 473], "highest_polar_longitudinal_frequency_cm-1": 464}, "structure": {"cell": {"a": 6.135, "b": 10.73, "c": 14.889, "beta": 90.57}, "sites": [["Cs", "4e", 0, 0.0062, 0.25], ["Cs", "8f", 0.0036, 0.3315, 0.5962], ["Fe", "4a", 0, 0, 0], ["Fe", "8f", 0.0025, 0.3375, 0.1522], ["F", "4e", 0, 0.4827, 0.25], ["F", "8f", 0.0031, 0.1682, 0.0777], ["F", "8f", 0.2144, 0.2673, 0.2443], ["F", "8f", 0.2371, 0.0791, 0.9249], ["F", "8f", 0.2391, 0.4151, 0.419]], "relaxed_in": "r²SCAN+U (U = 2.5 eV on Fe)", "starting_structure": "a measured one from the Crystallography Open Database"}, "ground_state": {"method": "r²SCAN+U", "program": "dft", "energy_above_hull_meV_per_atom": 0, "magnetic_order": "ferrimagnetic"}, "notes_on_the_results": {"notes": ["Of the 4.27 that the ions add to the mean permittivity, 0.67 comes from the vibration at 208 cm⁻¹ (kinetic energy 50% Fe and 50% F), 0.40 from that at 112 cm⁻¹ (45% Cs, 30% Fe and 25% F) and 0.39 from that at 219 cm⁻¹ (60% F and 40% Fe). The lowest vibration that adds 0.1 or more is at 99 cm⁻¹ (47% Cs, 31% Fe and 22% F), and adds 0.37. The polar vibrations' mean frequency, weighted by what each adds and taken over inverse squares, is 162 cm⁻¹.", "The lowest optical vibration's kinetic energy is 74% Cs, 15% F and 11% Fe, and the highest one's 93% F.", "The structure's symmetry forbids piezoelectricity.", "A comparison in PBEsol, with a U of 3.5 eV on Fe, on the crystal relaxed again, gave no result. One of its runs stopped before its end. That relaxation, and any run in PBEsol with phonons or Berry phases, count in this record's times, but not in its values.", "The remaining notes are on the crystal's structure and ground state.", "The crystal's relaxation began in space group P6_3/mmc with 30 atoms in the primitive cell, and didn't keep that symmetry."]}, "run_times": {"this_property": ["r²SCAN+U finite-difference Γ-point phonons with their ground state (30 atoms, 24 k-points, spin-polarised): 26 min on 16 vCPUs (AMD EPYC).", "r²SCAN+U single point with Berry-phase polarisation, 46 runs (30 atoms, 32 k-points, spin-polarised): 33 s to 1.9 min each on 16 vCPUs, summing to 55 min.", "HSE06 single point (30 atoms, 9 k-points, spin-polarised): 8.0 min on 16 vCPUs (Intel Xeon).", "HSE06 DFPT permittivity and Born charges with their ground state (30 atoms, 9 k-points, further k-points of its own for the field's response, spin-polarised): 7.2 min on 32 vCPUs (Intel Xeon).", "PBEsol+U single point, 2 runs (30 atoms, 24 k-points, spin-polarised): 36 to 40 s each on 4 vCPUs (AMD EPYC).", "PBEsol+U search for the lowest filling of the orbitals (30 atoms, 9 k-points, spin-polarised, light settings): 2.9 min on 4 vCPUs (AMD EPYC).", "PBEsol+U relaxation, 2 runs (30 atoms, spin-polarised): 35 s (24 k-points, 8 steps) and 45 s (80 k-points, 2 steps) on 16 vCPUs (AMD EPYC).", "PBEsol+U single point with band energies, 2 runs (30 atoms, 80 k-points, spin-polarised): 29 s (bands at 10 k-points) and 42 s (bands at 49 k-points) on 16 vCPUs (AMD EPYC).", "PBEsol+U DFPT Γ-point phonons, permittivity and Born charges with their ground state, unfinished (30 atoms, 24 k-points, spin-polarised): 75 min on 16 vCPUs (Intel Xeon).", "Together these used 49 vCPU-hours."]}}